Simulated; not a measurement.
{"material": "amorphous La₀.₇B₀.₃O₁.₀₉N₀.₂₇ on 4H-SiC", "family": "amorphous insulators on GaN and silicon carbide", "design": {"channel": "4H-SiC", "host": "La", "guest": "B", "share": 0.3, "nitrogen": 0.2}, "what": "one cell of amorphous La₀.₇B₀.₃O₁.₀₉N₀.₂₇", "formula": "La31B13N12O48", "method": "Quenched from the melt with the learned potential PET-MAD, which also gave the vibrations, and relaxed with its cell in r²SCAN (our DFT code). The gap with vibrations is from one snapshot, so its difference from the gap at rest is noisy. A gap is at Γ. It passes over one filled level for every 20 anions, and up to as many empty ones that are spread over fewer than ten atoms. The optical permittivity is from r²SCAN in VASP.", "check_against_measurements": {"summary": "Barriers for holes were compared with 18 photoemission values from three groups, mostly of simple oxides on GaN. A change of insulator within one group's values was 0.63 eV off, against 1.03 eV for predicting no change, but among the metal oxides alone it was hardly better than predicting no change. Barriers for electrons failed the same check (1.6 eV off, no better than no change), and oxynitrides, the interface's own dipole and the other properties are unchecked.", "properties": {"barrier for holes": {"bar": "missed, with an error in a change of 0.63 eV, where 0.5 was allowed and predicting no change gives 1.03", "least_change_taken_as_resolved": "0.65 eV"}}, "failed": {"barrier for electrons": "an error in a change of 1.63 eV, against a bar of 0.50 and 1.60 for predicting no change"}}, "known_limit": "Against 12 measured cases on GaN and SiC, ten of this method's conduction edges were within about 0.8 eV, as often high as low. MgO's was about 3 eV too low, and that of an oxide of Al and Ti 1.5 eV too high. So a change in the barrier for electrons between insulators was no better than predicting none.", "caveats": ["By our own rule, a cell is partly crystallised if its cations' strongest Bragg peak is over half a perfect crystal's. Glassy ones have 0.15 to 0.4 of it, and some lie between.", "The hybrid's gaps of these glasses can miss those of real films by about 2 eV either way. Silica's is 9.9 eV against a measured 8.9 (Afanas'ev and Stesmans, 2000), and MgO's barriers on GaN are 2.3 eV for holes and 0.1 for electrons, against a measured 1.2 and 2.8 (Supardan and colleagues, 2019)."], "quench_ps": 13.8, "partly_crystallised": false, "density_g_cm3": 5.291, "optical_permittivity_zz": 3.94, "gap_ev": {"r2scan": 3.046, "hse06": 3.899, "dielectric_dependent_pbe0": 4.665, "dielectric_dependent_pbe0_with_vibrations": 4.683}, "cations": {"B": {"anions_around": 2.692, "median_bond_angstrom": 1.39}, "La": {"anions_around": 6.613, "median_bond_angstrom": 2.504}}, "largest_force_left_ev_angstrom": 0.044, "structure_from_learned_potential": {"lattice_angstrom": [[11.95, 0.0, 0.0], [0.0, 11.95, 0.0], [0.0, 0.0, 11.95]], "sites_fractional": [["O", 0.2643, 0.6953, 0.4707], ["B", 0.4977, 0.8595, 0.6685], ["La", 0.1515, 0.2472, 0.8961], ["B", 0.7923, 0.5896, 0.1141], ["O", 0.8, 0.3368, 0.2717], ["O", 0.0586, 0.8195, 0.0777], ["La", 0.2416, 0.8214, 0.1269], ["B", 0.1797, 0.7477, 0.4123], ["B", 0.2847, 0.0568, 0.0193], ["La", 0.9517, 0.3953, 0.1365], ["O", 0.9373, 0.5713, 0.554], ["N", 0.5661, 0.8817, 0.5701], ["La", 0.2668, 0.6799, 0.789], ["La", 0.788, 0.1388, 0.9008], ["O", 0.2875, 0.045, 0.2823], ["O", 0.9517, 0.4418, 0.9248], ["O", 0.1857, 0.8549, 0.831], ["O", 0.0198, 0.4678, 0.3244], ["La", 0.9076, 0.6555, 0.3571], ["O", 0.3388, 0.4176, 0.5412], ["La", 0.2214, 0.2622, 0.5912], ["B", 0.8326, 0.5233, 0.5337], ["O", 0.926, 0.1042, 0.4717], ["O", 0.1485, 0.3482, 0.0827], ["N", 0.5004, 0.433, 0.2497], ["La", 0.8188, 0.1321, 0.1942], ["O", 0.0426, 0.9338, 0.6134], ["La", 0.6548, 0.3452, 0.6948], ["O", 0.3208, 0.1438, 0.9532], ["La", 0.7278, 0.8341, 0.8301], ["N", 0.684, 0.574, 0.0957], ["O", 0.0711, 0.7441, 0.4458], ["La", 0.8573, 0.8381, 0.1226], ["N", 0.6623, 0.1, 0.3308], ["La", 0.6173, 0.6559, 0.577], ["N", 0.6877, 0.2316, 0.5075], ["O", 0.3688, 0.6736, 0.1784], ["La", 0.4849, 0.061, 0.2254], ["O", 0.4324, 0.578, 0.8144], ["La", 0.7202, 0.9043, 0.3985], ["N", 0.6573, 0.8628, 0.0414], ["La", 0.0315, 0.9558, 0.4118], ["La", 0.5677, 0.7174, 0.1962], ["O", 0.3879, 0.255, 0.2013], ["La", 0.0185, 0.6488, 0.957], ["O", 0.0724, 0.6302, 0.7639], ["B", 0.4846, 0.5002, 0.8771], ["O", 0.8447, 0.9827, 0.7816], ["O", 0.8752, 0.0187, 0.0402], ["B", 0.4428, 0.3422, 0.2306], ["O", 0.5877, 0.4503, 0.8523], ["N", 0.5402, 0.4671, 0.5506], ["La", 0.9937, 0.4452, 0.7127], ["N", 0.8059, 0.3189, 0.0115], ["O", 0.8701, 0.8202, 0.4766], ["O", 0.2163, 0.4901, 0.2858], ["O", 0.8738, 0.9626, 0.275], ["O", 0.0243, 0.2877, 0.5969], ["O", 0.5343, 0.8817, 0.7777], ["B", 0.8612, 0.366, 0.9153], ["O", 0.1688, 0.3726, 0.7577], ["O", 0.8127, 0.4192, 0.5797], ["O", 0.7656, 0.7067, 0.6958], ["O", 0.2084, 0.8199, 0.3258], ["O", 0.3632, 0.9775, 0.0527], ["La", 0.5344, 0.0985, 0.5924], ["La", 0.2921, 0.5123, 0.0951], ["La", 0.6226, 0.399, 0.0473], ["La", 0.0279, 0.9571, 0.922], ["N", 0.627, 0.0852, 0.0557], ["O", 0.1744, 0.0518, 0.0518], ["B", 0.1293, 0.4321, 0.3343], ["La", 0.1787, 0.2017, 0.2173], ["O", 0.1539, 0.1259, 0.7263], ["B", 0.4484, 0.3929, 0.5758], ["O", 0.391, 0.8088, 0.6539], ["B", 0.6454, 0.9734, 0.0517], ["O", 0.414, 0.0591, 0.4311], ["O", 0.993, 0.2144, 0.234], ["O", 0.4421, 0.4635, 0.9813], ["B", 0.6821, 0.1668, 0.4179], ["La", 0.4074, 0.8431, 0.437], ["O", 0.6224, 0.1559, 0.7775], ["La", 0.234, 0.9636, 0.6693], ["N", 0.901, 0.6073, 0.1345], ["La", 0.373, 0.5454, 0.4014], ["O", 0.1484, 0.329, 0.385], ["O", 0.3944, 0.0644, 0.7116], ["O", 0.2148, 0.6479, 0.985], ["O", 0.5124, 0.6823, 0.4027], ["La", 0.9535, 0.7575, 0.6412], ["O", 0.4616, 0.2899, 0.6285], ["O", 0.9853, 0.1528, 0.8748], ["O", 0.7479, 0.761, 0.2722], ["La", 0.939, 0.2895, 0.4248], ["La", 0.4822, 0.0515, 0.8793], ["B", 0.2978, 0.0617, 0.4005], ["N", 0.2085, 0.0705, 0.4759], ["N", 0.7564, 0.5736, 0.456], ["O", 0.5275, 0.8881, 0.2865], ["La", 0.6641, 0.4106, 0.3905], ["O", 0.832, 0.3337, 0.8064], ["O", 0.9014, 0.7901, 0.9123], ["La", 0.9615, 0.1047, 0.6661]]}, "structure_after_r2scan": {"lattice_angstrom": [[11.89, -0.036, -0.029], [-0.036, 12.285, 0.071], [-0.029, 0.071, 11.564]], "sites_fractional": [["O", 0.2674, 0.6888, 0.4843], ["B", 0.4988, 0.8707, 0.6697], ["La", 0.1451, 0.2364, 0.9187], ["B", 0.792, 0.5826, 0.1328], ["O", 0.8065, 0.3222, 0.2738], ["O", 0.0567, 0.8156, 0.0711], ["La", 0.2413, 0.8091, 0.1274], ["B", 0.1822, 0.741, 0.424], ["B", 0.2805, 0.0535, 0.0468], ["La", 0.9475, 0.3929, 0.1345], ["O", 0.9366, 0.565, 0.5629], ["N", 0.5779, 0.8701, 0.5765], ["La", 0.2739, 0.6846, 0.7826], ["La", 0.7807, 0.1428, 0.904], ["O", 0.2883, 0.0365, 0.2888], ["O", 0.9513, 0.4389, 0.9201], ["O", 0.1854, 0.8441, 0.818], ["O", 0.0108, 0.4704, 0.3221], ["La", 0.9072, 0.6576, 0.3589], ["O", 0.3354, 0.42, 0.5446], ["La", 0.2443, 0.2548, 0.6117], ["B", 0.838, 0.5132, 0.5284], ["O", 0.9203, 0.1011, 0.4639], ["O", 0.1571, 0.3542, 0.0907], ["N", 0.4753, 0.4255, 0.2153], ["La", 0.8305, 0.1208, 0.2031], ["O", 0.0414, 0.9312, 0.6174], ["La", 0.6589, 0.3449, 0.6796], ["O", 0.3303, 0.1562, 0.0332], ["La", 0.7208, 0.8513, 0.8066], ["N", 0.6859, 0.5491, 0.1476], ["O", 0.0728, 0.7362, 0.4552], ["La", 0.8561, 0.8371, 0.1152], ["N", 0.6617, 0.0895, 0.33], ["La", 0.6127, 0.6441, 0.586], ["N", 0.6704, 0.2288, 0.5035], ["O", 0.3708, 0.6698, 0.1815], ["La", 0.4842, 0.0545, 0.2234], ["O", 0.4723, 0.614, 0.7637], ["La", 0.7201, 0.8993, 0.4068], ["N", 0.6589, 0.8458, 0.0271], ["La", 0.0306, 0.951, 0.4127], ["La", 0.5692, 0.7164, 0.194], ["O", 0.4056, 0.2367, 0.2872], ["La", 0.0194, 0.6554, 0.9505], ["O", 0.0842, 0.6186, 0.76], ["B", 0.5045, 0.5366, 0.8418], ["O", 0.8206, 0.0075, 0.7651], ["O", 0.8707, 0.0116, 0.0346], ["B", 0.4403, 0.3293, 0.2508], ["O", 0.602, 0.4751, 0.8278], ["N", 0.5396, 0.4587, 0.5311], ["La", 0.0086, 0.4348, 0.7116], ["N", 0.792, 0.3294, 0.003], ["O", 0.8737, 0.8179, 0.4788], ["O", 0.2027, 0.5175, 0.2785], ["O", 0.8817, 0.9535, 0.2723], ["O", 0.0402, 0.2784, 0.6025], ["O", 0.5233, 0.9292, 0.7709], ["B", 0.8565, 0.3689, 0.9058], ["O", 0.1815, 0.3538, 0.7738], ["O", 0.8256, 0.4034, 0.556], ["O", 0.7632, 0.7105, 0.6955], ["O", 0.212, 0.8147, 0.3364], ["O", 0.352, 0.9652, 0.051], ["La", 0.5317, 0.0986, 0.6012], ["La", 0.2985, 0.511, 0.0882], ["La", 0.6151, 0.4148, 0.0296], ["La", 0.0334, 0.96, 0.9127], ["N", 0.6164, 0.0596, 0.0458], ["O", 0.1661, 0.0473, 0.0517], ["B", 0.1248, 0.4468, 0.3255], ["La", 0.1914, 0.2065, 0.2343], ["O", 0.145, 0.0955, 0.7644], ["B", 0.4476, 0.3904, 0.5657], ["O", 0.3909, 0.8237, 0.6589], ["B", 0.638, 0.9518, 0.0395], ["O", 0.3926, 0.0318, 0.4641], ["O", 0.0017, 0.2116, 0.2262], ["O", 0.4462, 0.5146, 0.9446], ["B", 0.6727, 0.1634, 0.4136], ["La", 0.4099, 0.8328, 0.4388], ["O", 0.6087, 0.1761, 0.7867], ["La", 0.2363, 0.9675, 0.6652], ["N", 0.8999, 0.6115, 0.1266], ["La", 0.3695, 0.5436, 0.3953], ["O", 0.1561, 0.3472, 0.3728], ["O", 0.3709, 0.1058, 0.7154], ["O", 0.2166, 0.6518, 0.9843], ["O", 0.5128, 0.6753, 0.4011], ["La", 0.9585, 0.7504, 0.6507], ["O", 0.4606, 0.2893, 0.6191], ["O", 0.9743, 0.1616, 0.8851], ["O", 0.7478, 0.7632, 0.2719], ["La", 0.9512, 0.2861, 0.4244], ["La", 0.4659, 0.0772, 0.8881], ["B", 0.2867, 0.0549, 0.4098], ["N", 0.1911, 0.0898, 0.4704], ["N", 0.7586, 0.568, 0.4556], ["O", 0.5256, 0.8847, 0.284], ["La", 0.6674, 0.4176, 0.3689], ["O", 0.8348, 0.336, 0.7931], ["O", 0.9149, 0.7996, 0.8729], ["La", 0.9648, 0.1041, 0.6644]]}, "run_times": ["r²SCAN and HSE06 on the channel's crystal in our DFT code (8 atoms): 8 s on 16 vCPUs (Intel Xeon).", "melt, quench and vibrations of the glass with PET-MAD, 6 runs (104 atoms): 1,012 to 1,452 s each on 4 vCPUs (Intel Xeon).", "r²SCAN relaxation of the glass in our DFT code, 6 runs (104 atoms): 184 to 1,135 s each on 16 vCPUs (AMD EPYC, Intel Xeon).", "levels of the glass in our DFT code, once with HSE06 and twice with dielectric-dependent PBE0, 6 runs (104 atoms): 271 to 829 s each on 16 vCPUs (AMD EPYC, Intel Xeon).", "melt and quench of the insulator on the channel with PET-MAD, 10 runs (274 atoms): 1,111 to 4,411 s each on 16 vCPUs (AMD EPYC).", "r²SCAN relaxation of the stack in our DFT code, 10 runs (370 atoms): 212 to 639 s each on 16 vCPUs (AMD EPYC, Intel Xeon)."]}